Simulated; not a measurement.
{"formula": "Ag2MgF4", "space_group": "I4/mmm", "property": "refractive index and optical absorption", "method": {"name": "r²SCAN by independent particles, moved to HSE06's gap, without excitons, local fields, phonons or spin–orbit coupling", "program": "dft", "known_error": "In our tests on 54 crystals with direct gaps over 1.2 eV, it missed the refractive index measured below the gap by 3% on average, while Abbe numbers were about a quarter too high, and absorption near the edge was often only half the measured."}, "notes": ["The onsets share the error of HSE06's gap. In our tests on 80 compounds of Cu or Ag, HSE06 missed the measured gap by 0.35 eV on average, and was usually too narrow.", "The remaining notes are on the crystal's structure and ground state.", "r²SCAN puts Cu's and Ag's filled d levels too high, so such a compound's gap is typically 1 to 2 eV too narrow, and can close."], "caution": "Some of these results are doubtful; see the notes after them.", "structure": {"cell": {"a": 3.872, "c": 12.28}, "sites": [["Ag", "4e", 0, 0, 0.3482], ["Mg", "2a", 0, 0, 0], ["F", "4c", 0, 0.5, 0], ["F", "4e", 0, 0, 0.1616]], "relaxed_in": "r²SCAN", "starting_structure": "a calculated one from the Alexandria database"}, "values": {"refractive_index_at_long_wavelengths": 1.63, "electronic_permittivity": 2.65, "refractive_index_at_589_nm": 1.65, "refractive_index_at_589_nm_by_polarisation": {"across c": 1.66, "along c": 1.63}, "birefringence_at_long_wavelengths": 0.024, "birefringence_at_589_nm": 0.029, "abbe_number": 43, "onset_of_direct_absorption_at_1_per_μm_eV": 4.28, "onset_above_band_gap_eV": 0.86, "onset_of_direct_absorption_at_10_per_μm_eV": 5.94, "direct_absorption_at_589_nm_per_μm": 0, "efficiency_of_an_ideal_solar_cell_0.5_μm_thick_by_direct_absorption_percent": 0.1}, "ground_state": {"method": "r²SCAN", "program": "dft", "energy_above_hull_meV_per_atom": 37, "magnetic_order": "none"}, "notes_on_the_results": {"notes": ["Every transition is moved up by 1.52 eV, which makes the least direct gap 3.74 eV, as in HSE06. The band gap in HSE06 is 3.42 eV, and without phonons nothing is absorbed between the two.", "The transition across r²SCAN's least direct gap, at Γ, is weak: its Kane energy 2|p|²/m is 0.14 eV, as a mean over polarisations (0.20 across c and 0.00 along c). That is summed over the 2 transitions within about 0.03 eV of the lowest. The first transition at that point whose mean Kane energy is 1 eV or more lies 2.13 eV higher.", "Direct absorption that is under 1 per μm, but can still matter in a thick piece, begins at the least direct gap of 3.74 eV.", "Some polarisation reaches 1 per μm at 4.25 eV, and at 4.49 eV all of them do, a spread of 0.24 eV. By axis, it is first reached at 4.25 eV across c and 4.49 eV along c.", "Up to 11 eV, the mean ε₂, smoothed by 0.1 eV, has peaks of 1.2 at 7.6 eV and 2.7 at 10.5 eV.", "Spin–orbit coupling, which is left out, narrows the band gap by 0.09 eV, and may move the onsets by as much."]}, "run_times": {"this_property": ["HSE06 single point with band energies (7 atoms, 147 k-points, bands at 5 k-points): 11 s on 16 vCPUs (AMD EPYC).", "r²SCAN single point with independent-particle optics (7 atoms, 200 k-points, 100-point k-mesh for the optics, 59 bands, k·p interpolation between the k-points): 26 s on 4 vCPUs (AMD EPYC).", "r²SCAN single point with independent-particle optics (7 atoms, 200 k-points, 1 k-point for the optics, 11 empty bands): 7 s on 4 vCPUs (AMD EPYC).", "Together these used 5.1 vCPU-minutes."]}}